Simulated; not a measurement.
{"formula": "Mg3(PO4)2", "space_group": "P2_1/c", "property": "relaxed structure and ground state", "method": {"name": "HSEsol", "program": "dft", "in_general": "The crystal is relaxed with density functional theory in a plane-wave PAW code, using HSEsol, a hybrid of PBEsol with a quarter of exact exchange at short range, with spin. DFT starts from a learned potential's guess (PET-MAD or PET-OMat) where that lies near the starting structure, and from the starting structure too where the guess goes far. A few collinear magnetic orders are tried wherever a moment survives, and the relaxation keeps the starting symmetry unless such an order lowers it. All this is at 0 K, for perfectly ordered crystals, without zero-point energy, spin–orbit coupling, a Hubbard U or long-range dispersion forces. Here r²SCAN relaxes each crystal first and searches its magnetic orders. HSEsol then relaxes it again on a coarser k-mesh, and its energy is corrected to the usual mesh by the change that r²SCAN shows between the two. In HSE06, where we tested it, that leaves an error of about 2 meV per atom in an insulator, and up to 20 in a metal. Where both functionals give a crystal no moments and a gap of over 0.15 eV, and r²SCAN shows that the coarser mesh displaces its structure, that is corrected in the same way.", "caveats": ["HSEsol keeps HSE06's screening length, which HSE06's authors chose partly by its agreement with 13 solids' measured band gaps, and this crystal may have been among them."]}, "values": {"volume_Å3_per_atom": 12.02, "density_g_per_cm3": 2.79, "formation_energy_eV_per_atom": -2.825, "band_gap_eV": 7.1, "least_direct_gap_eV": 7.13, "magnetic_order": "none"}, "structure": {"cell": {"a": 5.058, "b": 8.175, "c": 8.804, "beta": 120.81}, "sites": [["Mg", "2a", 0, 0, 0], ["Mg", "4e", 0.013, 0.1438, 0.608], ["P", "4e", 0.3349, 0.6951, 0.3], ["O", "4e", 0.1811, 0.6359, 0.7384], ["O", "4e", 0.1917, 0.5752, 0.1443], ["O", "4e", 0.2565, 0.645, 0.4398], ["O", "4e", 0.3186, 0.1987, 0.1236]], "relaxed_in": "HSEsol", "starting_structure": "a measured one from the Crystallography Open Database", "before_relaxation": {"space_group": "P2_1/c", "cell": {"a": 5.071, "b": 8.282, "c": 8.832, "beta": 120.93}, "sites": [["Mg", "2a", 0, 0, 0], ["Mg", "4e", 0.0175, 0.1432, 0.6095], ["P", "4e", 0.3359, 0.6946, 0.3004], ["O", "4e", 0.1878, 0.6371, 0.7408], ["O", "4e", 0.1914, 0.5759, 0.1455], ["O", "4e", 0.2599, 0.6446, 0.4411], ["O", "4e", 0.3226, 0.1995, 0.1262]]}}, "measured": ["Measured at 296 K: a = 5.071 Å, b = 8.282 Å, c = 8.832 Å and β = 120.93° (Hong et al., Acta Crystallographica C, 2010; COD 2017953). The relaxed volume is 1.7% smaller. In the measured cell, the relaxed fractional coordinates put every atom within 0.04 Å of its measured place."], "notes_on_the_results": {"notes": ["Relaxed Mg₃(PO₄)₂: space group P2_1/c, 26 atoms in the primitive cell, 12.02 Å³ per atom, 2.79 g/cm³", "Neighbours: Mg1 has 6 O (2 at 2.02, 2 at 2.12 and 2 at 2.15 Å) [MgO₆ octahedron, angles 81 to 99°]. Mg2 has 5 O at 1.96 to 2.10 Å. P has 4 O (1 at 1.52, 2 at 1.53 and 1 at 1.54 Å). O1, O2, O3 and O4 have 1 P at 1.52 to 1.54 Å and 2 Mg at 1.96 to 2.15 Å. The shortest Mg–Mg distance is 2.98 Å.", "Formation energy: −2.825 eV per atom, from hcp Mg (space group P6_3/mmc), black P (space group Cmce; measured enthalpies usually start from red P or else from white P, which lies higher) and O₂ molecules.", "Magnetism: no moments.", "r²SCAN had relaxed the crystal to 12.18 Å³ per atom.", "Band gap (HSEsol): 7.10 eV, indirect, from a point near k = (0, 0, 0.3) to Γ. At their nearest, the two edges' k-points lie 0.25 Å⁻¹ apart. The least direct gap is 7.13 eV, at Γ. On this structure r²SCAN's gap is 6.01 eV, and its least direct gap is 6.04 eV. Here k is in the reciprocal axes of the conventional cell."]}, "run_times": {"this_calculation": ["r²SCAN single point, 3 runs (26 atoms): from 6 s to 10 s (both of those: 144 k-points) on 16 vCPUs (AMD EPYC), summing to 24 s.", "r²SCAN single point (26 atoms, 12 k-points): 5 s on 4 vCPUs (AMD EPYC).", "r²SCAN relaxation (26 atoms, 36 k-points, 5 steps): 9 s on 16 vCPUs (AMD EPYC).", "HSEsol relaxation (26 atoms, 12 k-points, 5 steps): 6.4 min on 16 vCPUs (AMD EPYC).", "r²SCAN single point with band energies, 2 runs (26 atoms, 36 k-points): 5 s (bands at 21 k-points) and 10 s (bands at 112 k-points) on 16 vCPUs (AMD EPYC).", "HSEsol single point with band energies (26 atoms, 20 k-points, bands at 1 k-point): 34 s on 16 vCPUs (AMD EPYC).", "Together these used 2.1 vCPU-hours."]}}